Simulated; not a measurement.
{"formula": "BiNi2FeO6", "space_group": "R3", "property": "lattice thermal conductivity", "of": {"temperature_K": 600}, "method": {"name": "the phonons' Boltzmann equation with three-phonon, four-phonon and isotope scattering but none by spins, and wave-like tunnelling between branches, on forces from r²SCAN+U", "program": "The DFT code, phono3py 4.13 and FourPhonon 1.3, with our own scripts for the force constants", "known_error": "In our test of r²SCAN near 300 K on 44 crystals that are bonded in three dimensions, it lay typically 13% above single crystals' measured values and 50% above polycrystals', and one in ten was off by a factor of 2. None of those was a metal or a magnet, or held hydrogen."}, "notes": ["The crystal is taken as perfectly ordered, and any mixing of its elements on one kind of site, as in a solid solution, would usually lower the conductivity, and greatly if their masses differ widely.", "The conductivity is a mean over directions, for the perfect lattice as it is at 0 K, whether or not that survives to this temperature.", "The force constants were fitted to the forces in 142 randomly displaced supercells, with Born charges found by perturbation theory with PBEsol+U, on the crystal as relaxed in that, with a U of 3.5 eV on Fe and 6.2 eV on Ni.", "The forces are those of the ferrimagnetic state that was calculated, at 0 K. Heat that the spins carry is left out, and so is their scattering of phonons. That scattering would lower the lattice's part, above all where the spins are disordered. In our test at 300 K, MnF₂, MnO and MnTe, and NiO and Fe₂O₃ with a U, came out at 0.7 to 1.4 times their measured conductivities, but Cr₂O₃ at 3.4 times.", "The strongest bonds set the cubic forces' share, which says little of a loosely held atom.", "The carriers' medians are weighted by the heat that each mode carries, and that of the free path needn't be the product of the other two. These medians follow whichever modes still carry the heat, so more scattering can raise them.", "Branches are counted from the lowest at each wavevector.", "The phonons' mesh has 1,089 wavevectors, and a listed mode's share of the heat is that of all its equivalent wavevectors together. The modes nearest Γ also stand for the longer waves that the mesh misses, so their shares, and those of the lowest frequencies, depend on the mesh.", "Tunnelling between branches is in the conductivity, and is left out of the shares of the heat and of the medians.", "An element's sites are numbered in the order in which the structure lists them.", "The heat capacity and the diffusivity too are the vibrations' alone.", "Wavevectors q are in the reciprocal axes of the conventional cell.", "The vibrations are calculated without spin–orbit coupling, which can shift them with such heavy atoms.", "The remaining notes are on the crystal's structure and ground state.", "A non-collinear magnetic order, of which none was calculated, may be lower.", "In our tests on oxides, the gap in r²SCAN with a U missed measured ones by 0.5 eV on average, and was about as often too wide as too narrow.", "r²SCAN+U can choose the wrong magnetic order, or give one to a crystal that really has none."], "values": {"conductivity_W_per_m_K": 4.5, "conductivity_by_axis_W_per_m_K": {"a": 4.5, "b": 4.5, "c": 4.6}, "isotopically_pure_conductivity_W_per_m_K": 4.5, "conductivity_in_100_nm_grains_W_per_m_K": 3.0, "frequency_below_which_heat_is_carried_in_100_nm_grains_cm-1": {"50%": 73, "90%": 219}, "percent_of_heat_by_the_lowest_three_branches_in_100_nm_grains": 83, "lattice_thermal_diffusivity_mm2_per_s": 1.3, "isochoric_heat_capacity_MJ_per_m3_K": 3.54, "heat_carriers": {"median_free_path_nm": 41, "median_speed_km_per_s": 3.1, "median_lifetime_ps": 11, "percent_of_heat_capacity_that_carries_half_the_heat": 0.34}, "frequency_below_which_heat_is_carried_cm-1": {"50%": 59, "90%": 159}, "percent_of_heat_by_frequency_cm-1": {"0 to 25": 8, "25 to 50": 38, "50 to 75": 21, "75 to 100": 19, "100 to 125": 4, "125 to 150": 0, "150 to 175": 1, "175 to 200": 1, "200 to 225": 2, "225 to 250": 2, "over 250": 4}, "percent_of_heat_by_branch": {"1": 30, "2": 27, "3": 32, "4": 0, "5": 1, "6": 1, "7 to 30": 9}, "modes_that_carry_the_most_heat": [{"branch": 3, "at": "q = (1/11, 0, 0)", "equivalent_wavevectors": 6, "frequency_cm-1": 43, "speed_km_per_s": 6.2, "lifetime_ps": 31, "percent_of_heat": 9.8}, {"branch": 3, "at": "q = (0, 0, 1/3)", "equivalent_wavevectors": 2, "frequency_cm-1": 46, "speed_km_per_s": 5.6, "lifetime_ps": 48, "percent_of_heat": 5.6}, {"branch": 2, "at": "q = (1/11, 0, 0)", "equivalent_wavevectors": 6, "frequency_cm-1": 24, "speed_km_per_s": 3.5, "lifetime_ps": 46, "percent_of_heat": 4.4}, {"branch": 1, "at": "q = (1/11, 0, 1/3)", "equivalent_wavevectors": 6, "frequency_cm-1": 33, "speed_km_per_s": 3.1, "lifetime_ps": 50, "percent_of_heat": 3.9}, {"branch": 1, "at": "q = (0, 1/11, 1/3)", "equivalent_wavevectors": 6, "frequency_cm-1": 33, "speed_km_per_s": 3.1, "lifetime_ps": 47, "percent_of_heat": 3.7}, {"branch": 1, "at": "q = (1/11, 0, 0)", "equivalent_wavevectors": 6, "frequency_cm-1": 22, "speed_km_per_s": 3.2, "lifetime_ps": 37, "percent_of_heat": 3.1}, {"branch": 3, "at": "q = (1/11, 1/11, 0)", "equivalent_wavevectors": 6, "frequency_cm-1": 73, "speed_km_per_s": 5.8, "lifetime_ps": 12, "percent_of_heat": 2.6}, {"branch": 3, "at": "q = (1/11, 0, 1/3)", "equivalent_wavevectors": 6, "frequency_cm-1": 63, "speed_km_per_s": 5.7, "lifetime_ps": 9.3, "percent_of_heat": 2.5}], "heat_capacity_weighted_anharmonic_linewidth_percent_of_frequency": 3.5, "cubic_forces_at_classical_thermal_displacements_percent_of_harmonic": 22, "four_phonon_percent_of_heat_carrying_phonons_scattering": 6, "tunnelling_percent_of_conductivity": 8}, "structure": {"cell": {"a": 5.206, "c": 14.03}, "sites": [["Bi", "3a", 0, 0, 0], ["Ni", "3a", 0, 0, 0.2051], ["Ni", "3a", 0, 0, 0.7048], ["Fe", "3a", 0, 0, 0.4975], ["O", "9b", 0.0031, 0.693, 0.1052], ["O", "9b", 0.043, 0.367, 0.2698]], "relaxed_in": "r²SCAN+U (U = 2.4 eV on Ni and 2.5 eV on Fe)", "starting_structure": "a calculated one from the Alexandria database"}, "ground_state": {"method": "r²SCAN+U", "program": "dft", "energy_above_hull_meV_per_atom": 26, "magnetic_order": "ferrimagnetic"}, "notes_on_the_results": {"notes": ["The conductivity would be 6% higher without four-phonon scattering, and unchanged in the relaxation-time approximation.", "Our own correction for the longest sound waves, which phono3py's mesh samples poorly, gives 16% of the conductivity.", "The grains' walls are taken to scatter every phonon. The conductivity in grains includes 0.38 W/(m K) of tunnelling, which was calculated again with the walls' scattering added to the modes' widths.", "Tunnelling isn't calculated again for the mean values without four-phonon scattering and with one isotope of each element, but is held at 0.38 W/(m K).", "By the fitted force constants, the lowest optical mode at Γ is 154 cm⁻¹, moving the atoms mostly along c, with 47% of its kinetic energy on Ni (45% on Ni2) and 36% on Bi; and the lowest mode of the waves that double the cell, at q = (0, 1/2, 1), is 92 cm⁻¹, with 70% of its kinetic energy on Bi, 13% on Ni and 10% on O. A mode can be low because its atoms are heavy, so these shares needn't show which atom is held most loosely.", "A separate calculation of its harmonic spectrum, by frozen waves, found no imaginary mode at its own wavevectors."]}, "run_times": {"this_property": ["Drawing of randomly displaced supercells: 2 s on 4 vCPUs (AMD EPYC).", "r²SCAN+U single point, 146 runs (spin-polarised): from 9 s (30 atoms, 18 k-points) to 57 s (50 atoms, 40 k-points) on 16 vCPUs, summing to 51 min.", "PBEsol+U single point, 3 runs (10 atoms, spin-polarised): from 10 s (98 k-points) to 31 s (8×8×8 k-mesh) on 4 vCPUs (AMD EPYC), summing to 61 s.", "PBEsol+U relaxation (10 atoms, 196 k-points, spin-polarised, 5 steps): 12 s on 16 vCPUs (AMD EPYC).", "PBEsol+U single point with band energies (10 atoms, 7×7×7 k-mesh, bands at 174 k-points, spin-polarised): 19 s on 16 vCPUs (AMD EPYC).", "PBEsol+U single point with band energies, 2 runs (10 atoms, 7×7×7 k-mesh, spin-polarised): 20 s (bands at 7 k-points) and 21 s (bands at 10 k-points) on 4 vCPUs (AMD EPYC).", "PBEsol+U DFPT permittivity and Born charges with their ground state (10 atoms, 7×7×7 k-mesh, further k-points of its own for the field's response, spin-polarised): 57 s on 16 vCPUs (AMD EPYC).", "phono3py and FourPhonon, phonon Boltzmann transport with three-phonon scattering and randomly sampled four-phonon processes, after a fit of force constants to given forces (10 atoms, 1,089 three-phonon q-points): 3.9 min on 16 vCPUs (AMD EPYC).", "Together these used 15 vCPU-hours."]}}